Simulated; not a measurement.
{"formula": "Ca2MnSbO6", "space_group": "P-1", "property": "altermagnetism and spin splitting", "method": {"name": "r²SCAN+U (U = 1.7 eV on Mn)", "program": "dft", "known_error": "Its classing of a given order agreed with a second analysis for all 137 antiferromagnets in our tests, so it is as sure as the calculated order and structure."}, "notes": ["The values leave out spin–orbit coupling.", "The remaining notes are on the crystal's structure and ground state.", "In our tests on oxides, the gap in r²SCAN with a U missed measured ones by 0.5 eV on average, and was about as often too wide as too narrow.", "r²SCAN+U can choose the wrong magnetic order, or give one to a crystal that really has none."], "structure": {"cell": {"a": 5.502, "b": 5.644, "c": 7.573, "alpha": 89.55, "beta": 89.63, "gamma": 85.88}, "sites": [["Ca", "2i", 0.0021, 0.5518, 0.2498], ["Ca", "2i", 0.4838, 0.0514, 0.249], ["Mn", "1a", 0, 0, 0], ["Mn", "1h", 0.5, 0.5, 0.5], ["Sb", "1b", 0, 0, 0.5], ["Sb", "1e", 0.5, 0.5, 0], ["O", "2i", 0.0935, 0.0288, 0.7537], ["O", "2i", 0.184, 0.2772, 0.4508], ["O", "2i", 0.219, 0.3143, 0.0438], ["O", "2i", 0.2961, 0.802, 0.0469], ["O", "2i", 0.3027, 0.7921, 0.4493], ["O", "2i", 0.4085, 0.5343, 0.7455]], "relaxed_in": "r²SCAN+U (U = 1.7 eV on Mn)", "starting_structure": "a calculated one from the Materials Project"}, "values": {"is_altermagnet": false, "largest_spin_moment_within_a_sphere_μB": 3.35}, "ground_state": {"method": "r²SCAN+U", "program": "dft", "energy_above_hull_meV_per_atom": 0, "magnetic_order": "antiferromagnetic"}, "notes_on_the_results": {"notes": ["In the calculated order, spins are parallel out to 5.36 Å, and opposed in all of the Mn1–Mn1 pairs at 5.50 Å and in all of the Mn2–Mn2 pairs at 5.50 Å. An element's sites are numbered as they come in the structure. The real crystal's pattern can be another.", "It isn't an altermagnet, since a translation takes one spin's atoms to the other's, which makes the two spins' bands the same at every k-point. None of the orders that were searched is one."]}}